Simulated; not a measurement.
{"formula": "Sr2PdGe3", "space_group": "Fmmm", "property": "electric field gradients and quadrupole couplings", "method": {"name": "r²SCAN", "program": "our DFT code", "known_error": "In our tests on 74 crystals, 83 quadrupole couplings of various elements lay typically 10% from the measured ones, and within 25% four times in five, though small ones can be far off."}, "notes": ["The gradients are for atoms at rest. Vzz is the tensor's principal value of largest size. A coupling is the size of eQVzz/h, for the isotope's tabulated quadrupole moment Q (Stone, IAEA, INDC(NDS)-0833, 2021). A site's number counts its element's sites in the structure's order.", "The gradient at Pd is what is left of large parts that cancel. In our repeats of gradients over 0.3 × 10²¹ V/m² that passed our other checks, our DFT code's and VASP's sizes differed by over a quarter at 3 of 36 sites of Pd and 12 of 55 of Pt."], "caution": "Some of these results are doubtful; see the notes after them.", "structure": {"cell": {"a": 8.596, "b": 9.183, "c": 14.894}, "sites": [["Sr", "8f", 0.25, 0.25, 0.25], ["Sr", "8h", 0, 0.2466, 0], ["Pd", "8i", 0, 0, 0.1671], ["Ge", "8i", 0, 0, 0.3328], ["Ge", "16n", 0.2493, 0, 0.0837]], "relaxed_in": "r²SCAN", "starting_structure": "a calculated one from the Alexandria database"}, "values": {"sites": {"Sr1": {"Vzz_1e21_V_per_m2": -2.2, "asymmetry": 0.47, "isotope": "87Sr", "quadrupole_coupling_size_MHz": 16.3, "highest_NQR_line_MHz": 2.66}, "Sr2": {"Vzz_1e21_V_per_m2": -1.3, "asymmetry": 0.57, "isotope": "87Sr", "quadrupole_coupling_size_MHz": 9.62, "highest_NQR_line_MHz": 1.56}, "Pd": {"Vzz_1e21_V_per_m2": 11.6, "asymmetry": 0.03, "isotope": "105Pd", "quadrupole_coupling_size_MHz": 186, "highest_NQR_line_MHz": 55.7}, "Ge1": {"Vzz_1e21_V_per_m2": 4.99, "asymmetry": 0.85, "Vzz_axis": "along a", "isotope": "73Ge", "quadrupole_coupling_size_MHz": 23.7, "highest_NQR_line_MHz": 3.7}, "Ge2": {"Vzz_1e21_V_per_m2": 4.99, "asymmetry": 0.74, "Vzz_axis": "at 90° to its shortest bond (to Pd)", "isotope": "73Ge", "quadrupole_coupling_size_MHz": 23.6, "highest_NQR_line_MHz": 3.76}}}, "ground_state": {"method": "r²SCAN", "program": "our DFT code", "energy_above_hull_meV_per_atom": 0, "magnetic_order": "none"}, "notes_on_the_results": {"notes": ["At Ge2, a coarser mesh of k-points changes the gradient by 6%.", "By Löwdin's projections, Ge1's p orbital along the axis of Vzz holds 0.84 electrons, and the two across it 1.04 each on average; Ge2's p orbital along the axis of Vzz holds 0.84 electrons, and the two across it 1.04 each on average. These counts move charge from anions to cations, so they compare only between sites with like neighbours, and to about 0.03 electron. In our tests an imbalance of under 0.2 electron followed the gradient poorly.", "At Sr1, Sr2 and Pd, a coarser mesh of k-points may change the gradient by up to a quarter, or by 0.04 × 10²¹ V/m² where it is small.", "Where the asymmetry is near 1, Vzz's sign and axis say little."]}, "run_times": {"this_property": ["Our DFT code, r²SCAN single point with electric field gradients (12 atoms, 720 k-points): 15 s on 16 vCPUs (AMD EPYC).", "Our DFT code, r²SCAN single point with electric field gradients (12 atoms, 288 k-points): 30 s on 4 vCPUs (AMD EPYC).", "Our DFT code, r²SCAN single point (12 atoms, 288 k-points): 50 s on 4 vCPUs (AMD EPYC).", "Together these used 9.3 vCPU-minutes."]}}